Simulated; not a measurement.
{"formula": "PbGaF5", "space_group": "C2/c", "property": "orbital make-up of the electronic states", "method": {"name": "r²SCAN, with Löwdin's projections of the states", "program": "our DFT code", "known_error": "In our tests on 61 crystals, our DFT code and VASP agreed within 0.05 eV on a centre and 1 point on a share nine times in ten, but another choice of orbitals often changes a share by 10 to 60% of itself, and typically moves a centre by 0.1 eV, or by 0.3 for an early metal's d and 0.7 for a metal's p."}, "notes": ["Our DFT code projects the states on free atoms' orbitals, made orthogonal by Löwdin's method, and our own script averages over energy, so counts and shares are approximate.", "A shell's centre is the mean energy of the middle 80% of its filled states, over all its element's atoms, and its marks are the means around their 10% and 90% points. Its count includes its share of the bonds, so a formally empty shell has one too.", "What a shell has below the lowest energy that is counted, as in the 2s bands of N, O and F, is left out, so its count can be short.", "Energies are from the valence-band top, and states are counted down to −12 eV, or −17 for Pb 6s and Ga 4s. A shell may have gaps between its marks, so its centre is a mean and needn't be a level. Weight in a distant band can pull a mark far out, and the centre too.", "The shares of the highest filled and the lowest empty state are means over any states that are degenerate with them. Those within 0.3 eV can differ, since a flatter band nearby can outweigh that state.", "The rest of the states lies in shells that aren't named, such as most elements' outer s, or in no orbital, as between the atoms.", "These states are calculated without spin–orbit coupling, which would split Pb 6p.", "The remaining notes are on the crystal's structure and ground state.", "Without spin–orbit coupling, the gap in r²SCAN of a halide of Tl or Pb is typically about 10% too narrow.", "With spin–orbit coupling a gap in r²SCAN is usually too narrow, so it needn't be nearer the real one than the gap without."], "caution": "The crystal's structure or ground state is in some doubt; see the notes after the results.", "values": {"filled_shells": {"Pb 6s": {"electrons_per_atom": 1.9, "centre_eV": -3.9, "lower_mark_eV": -6.6, "upper_mark_eV": -0.1}, "Pb 6p": {"electrons_per_atom": 0.6, "centre_eV": -3.25, "lower_mark_eV": -4.6, "upper_mark_eV": -1.9}, "Ga 4s": {"electrons_per_atom": 0.4, "centre_eV": -5.99, "lower_mark_eV": -6.9, "upper_mark_eV": -3.9}, "Ga 4p": {"electrons_per_atom": 0.6, "centre_eV": -3.89, "lower_mark_eV": -5.3, "upper_mark_eV": -2.2}, "F 2p": {"electrons_per_atom": 5.6, "centre_eV": -2.5, "lower_mark_eV": -4.8, "upper_mark_eV": -1.2}}, "shares_within_0.3_eV_of_the_valence_band_top_percent": {"F 2p": 61, "Pb 6s": 35, "Pb 6p": 1, "Ga 4p": 1, "the rest": 2}, "shares_within_0.3_eV_of_the_conduction_band_bottom_percent": {"Pb 6p": 59, "Ga 4s": 17, "F 2p": 8, "Ga 4p": 1, "the rest": 13}, "shares_of_the_highest_filled_state_percent": {"F 2p": 60, "Pb 6s": 37, "Pb 6p": 1, "the rest": 1}, "shares_of_the_lowest_empty_state_percent": {"Pb 6p": 59, "Ga 4s": 18, "F 2p": 8, "the rest": 14}}, "structure": {"cell": {"a": 8.624, "b": 6.768, "c": 7.726, "beta": 109.41}, "sites": [["Pb", "4e", 0, 0.4661, 0.25], ["Ga", "4a", 0, 0, 0], ["F", "4e", 0, 0.0567, 0.25], ["F", "8f", -0.0427, 0.2737, 0.9457], ["F", "8f", 0.2216, -0.0515, 0.5766]], "relaxed_in": "r²SCAN", "starting_structure": "a calculated one from the Alexandria database"}, "ground_state": {"method": "r²SCAN", "program": "our DFT code", "energy_above_hull_meV_per_atom": 37, "magnetic_order": "none"}, "notes_on_the_results": {"notes": ["The remaining notes are on the crystal's structure and ground state.", "The crystal's relaxation moved far from the starting structure.", "The crystal lies 37 meV per atom above another structure of this formula, one built by analogy with a form of BaGaF₅, in space group P2_12_12_1."]}, "run_times": {"this_property": ["Our DFT code, r²SCAN single point with density of states (14 atoms, 100 k-points, 968-point k-mesh for the density of states): 64 s on 16 vCPUs (Intel Xeon)."]}}